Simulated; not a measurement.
{"fragment": "CHCHCHCHC", "formula": "C5H4", "face": "HfSi(210)", "about": "Part of a network of reactions for the thermal atomic layer deposition of HfSi on itself. The slab was cut from the crystal at rev-vdW-DF2's lattice (a = 6.878, b = 3.778, c = 5.234 Å), and is 6.0 Å thick, with its lowest 42% of atoms held and Si outermost. In rev-vdW-DF2 it had the lowest surface energy of 39 endings of 9 low-index faces that aren't polar, each in its smallest cell, at chemical potentials midway between those of the film's equilibria with its two neighbouring solids. In rev-vdW-DF2's tests of this slab with Cl, CO and an adatom, a finer k-mesh than the energies' moved an energy of adsorption by up to 0.004 eV (0.2%), a wider cell (where the site was the same) by 0.009 eV (0.5%), and more held layers by 0.07 eV (4.1%), where the percentages are of those energies' mean size.", "method": "Plane-wave PAW DFT. rev-vdW-DF2 made the structures and vibrations, from starts that learned potentials proposed, and r²SCAN+rVV10, optB88-vdW and RPBE are single points on those structures. optB88-vdW is close kin to rev-vdW-DF2, so their agreement shows little, and RPBE has no dispersion, so it binds large fragments too weakly. A star marks what is adsorbed. Each fragment is alone in its cell on a clean face, where a film that grows is crowded and rough. Energies are electronic, with no zero-point energy unless they say so. The slab is Hf24Si24, with its lowest 20 atoms held, in a cell of 1.07 nm² by 22.5 Å, with a dipole correction. Its k-mesh is 2×2 shifted for structures and 3×3 for energies, which are extrapolated from a Gaussian smearing of 0.2 eV. Each energy had a search for lower electronic states. rev-vdW-DF2's also tested for a magnet, and the other methods have spin only where it found one. Free molecules and solids were relaxed in rev-vdW-DF2 too, in cells and meshes of their own, and each method has one cutoff for them and the slab. Atoms count as bonded within 1.22 times the sum of their covalent radii plus 0.1 Å, and hollows of different stacking aren't told apart. Wavenumbers are with the slab held still, so by the reduced mass the stretch of a bond to one of its atoms is too low, by up to about half where that atom is much the lighter.", "search": "The learned potential PET-MAD relaxed 112 starts, which were made by docking it at random sites. It then tried 96 changes to the lowest. Another learned potential relaxed 144 more starts. DFT relaxed 5 of the proposed structures.", "known_errors": ["Against 9 binding energies of H, O and small molecules on Ru, Rh and Ir, derived from measurements, the mean absolute error was 0.33 eV (29% of the mean size) in rev-vdW-DF2, 0.49 (43%) in r²SCAN+rVV10, 0.33 (29%) in optB88-vdW and 0.29 (25%) in RPBE. In rev-vdW-DF2, all of them were too strong. RPBE's error is mostly that of NH₃ and two alkanes, which it binds too weakly or not at all. In rev-vdW-DF2, 7 differences between them of over 0.2 eV (0.61 on average) were 25% off, and 100% had the right sign. So rev-vdW-DF2 missed our pass mark (0.2 eV and 25%, with differences under 50% off and 85% right in sign). Trends between faces are barely tested. No measured case had a halogen, a precursor or a large ligand, or was on Mo or a compound.", "A random 75 early fragments were searched again, about three times as hard and from another seed. In rev-vdW-DF2 that found a state over 0.1 eV lower (3% of a mean formation energy) in 6 of them, by at most 0.8 eV. The larger ones among them had had about 50 to 65 starts on PET-MAD, where later ones have 112."], "first_starts_that_became_something_else_on_PET-MAD": {"cyclo[CCHCHCHCH]*": 8, "cyclo[CCH(CHCH)CH]*": 2}, "formation_energy_eV": {"reaction": "5 CH4(g) → CHCHCHCHC* + 8 H2(g)", "rev-vdW-DF2": 5.0, "r²SCAN+rVV10": 5.68, "optB88-vdW": 5.02, "RPBE": 6.82, "range": "1.82 eV, 32% of their mean size (0.68 eV without RPBE)", "signs": "agree"}, "in_rev-vdW-DF2": {"bonded": "C to 2 Hf and 1 Si (×2); C to 1 Hf (×2); H to 1 Hf", "bonds_to_the_slab_Å": {"C1–Si(s)": [1.94], "C1–Hf(s)": [2.14, 2.42], "C2–Hf(s)": [2.56], "C6–Hf(s)": [2.38], "C8–Si(s)": [1.89], "C8–Hf(s)": [2.4, 2.45], "H9–Hf(s)": [2.33]}, "own_bonds_Å": {"C1–C2": 1.41, "C2–H3": 1.1, "C2–C4": 1.44, "C4–H5": 1.09, "C4–C6": 1.42, "C6–H7": 1.1, "C6–C8": 1.45, "C8–H9": 1.12}, "bader_charge_e": -2.64, "bader_charges_e": {"C1": -1.26, "C2": -0.14, "H3": 0.04, "C4": -0.1, "H5": 0.04, "C6": -0.19, "H7": 0.04, "C8": -1.08, "H9": 0.01}, "work_function_eV": {"clean": 4.4, "with_it": 4.22}, "d_band_centre_of_the_bonded_atoms_when_clean_eV": 1.42, "largest_move_of_a_slab_atom_Å": 0.22, "wavenumbers_cm-1": "143 197 282 297 346 399 445 477 509 565 636 708 758 815 887 930 1049 1128 1183 1207 1347 1369 1417 2768 2992 3008 3060", "poses_and_their_eV_above_it_on_the_structures_mesh": [["C to 2 Hf and 1 Si (×2); C to 1 Hf (×2); H to 1 Hf", 0.0], ["C to 2 Hf and 1 Si (×2); C to 1 Hf (×3); H to 1 Hf", 0.17], ["C to 2 Hf and 1 Si (×2); C to 1 Hf (×3); H to 1 Hf", 0.28], ["C to 2 Hf and 1 Si; C to 1 Hf (×3); C to 1 Hf and 1 Si", 0.32]], "structure_Å": "C1 0.00 0.00 0.91; C2 -1.17 -0.10 1.68; H3 -1.48 0.77 2.27; C4 -1.92 -1.30 1.96; H5 -2.85 -1.15 2.53; C6 -1.49 -2.64 1.84; H7 -1.99 -3.39 2.46; C8 -0.37 -3.05 1.01; H9 0.27 -3.87 1.43; Hf(s) -1.69 0.33 -0.78; Hf(s) 1.61 0.64 -0.35; Si(s) 0.13 -1.63 -0.13; Hf(s) -2.32 -2.92 -0.38; Hf(s) 0.67 -4.30 -0.82"}, "run_times": ["a search for a fragment's poses with the learned potential PET-MAD (57 atoms): 462 s on 16 vCPUs (Intel Xeon).", "relaxations with a learned potential, and not DFT (57 atoms): 20 s on one shared H100.", "rev-vdW-DF2 relaxation of a slab, 6 runs (48 to 57 atoms): 69 to 332 s each on 16 vCPUs (AMD EPYC, Intel Xeon).", "rev-vdW-DF2 single point on a slab, with a search for lower electronic states, 3 runs (48 to 57 atoms): 25 to 248 s each on 16 vCPUs (AMD EPYC, Intel Xeon).", "r²SCAN+rVV10 single point on a slab, with a search for lower electronic states, 2 runs (48 to 57 atoms): 90 to 238 s each on 16 vCPUs (AMD EPYC, Intel Xeon).", "optB88-vdW single point on a slab, with a search for lower electronic states, 2 runs (48 to 57 atoms): 50 to 98 s each on 16 vCPUs (AMD EPYC, Intel Xeon).", "RPBE single point on a slab, with a search for lower electronic states, 2 runs (48 to 57 atoms): 24 to 27 s each on 16 vCPUs (AMD EPYC).", "rev-vdW-DF2 force constants of an adsorbate by finite differences in the DFT code, 2 runs (57 atoms): 376 to 495 s each on 16 vCPUs (AMD EPYC, Intel Xeon)."]}